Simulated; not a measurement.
{"formula": "La4RhAg", "space_group": "C2/c", "property": "electric field gradients and quadrupole couplings", "method": {"name": "r²SCAN", "program": "dft", "known_error": "These runs use the DFT code's usual PAW data, as the ground state did."}, "notes": ["The gradients are for atoms at rest. Vzz is the tensor's principal value of largest size. A coupling is the size of eQVzz/h, for the isotope's tabulated quadrupole moment Q (Stone, IAEA, INDC(NDS)-0833, 2021). A site's number counts its element's sites in the structure's order.", "The gradients are those of the magnetic state, whose order, uneven filling of the orbitals or slight distortion can give a site a gradient or an asymmetry that the structure's symmetry forbids. Where it makes a site's atoms differ, the largest is given. An NQR line leaves out the hyperfine field of that order, which would split it."], "caution": "Some of these results are doubtful; see the notes after them.", "structure": {"cell": {"a": 8.962, "b": 14.276, "c": 6.375, "beta": 117.96}, "sites": [["La", "8f", 0.1164, 0.1905, 0.0799], ["La", "8f", 0.2237, 0.4315, 0.3296], ["Rh", "4e", 0, 0.0094, 0.25], ["Ag", "4e", 0, 0.6188, 0.25]], "relaxed_in": "r²SCAN", "starting_structure": "a calculated one from the Alexandria database"}, "values": {"sites": {"La1": {"Vzz_1e21_V_per_m2": 9.27, "asymmetry": 0.83, "Vzz_axis": "at 42° to its shortest bond (to Rh)", "isotope": "139La", "quadrupole_coupling_size_MHz": 46.2, "highest_NQR_line_MHz": 9.16}, "La2": {"Vzz_1e21_V_per_m2": -3.96, "asymmetry": 0.57, "Vzz_axis": "at 33° to its shortest bond (to Rh)", "isotope": "139La", "quadrupole_coupling_size_MHz": 19.7, "highest_NQR_line_MHz": 4.08}, "Rh": {"Vzz_1e21_V_per_m2": 15.9, "asymmetry": 0.42}, "Ag": {"Vzz_1e21_V_per_m2": -3.26, "asymmetry": 0.31}}}, "ground_state": {"method": "r²SCAN", "program": "dft", "energy_above_hull_meV_per_atom": 57, "magnetic_order": "ferromagnetic", "kind_of_order_is_decided_in_this_method": false}, "notes_on_the_results": {"notes": ["At Rh and Ag, a coarser mesh of k-points may change the gradient by up to a quarter, or by 0.04 × 10²¹ V/m² where it is small.", "Where the asymmetry is near 1, Vzz's sign and axis say little.", "The remaining notes are on the crystal's structure and ground state.", "Another structure of this formula, one from Alexandria in space group F-43m, lies 46 meV per atom below the crystal.", "DFT often gives a metal weak moments that the real one lacks, so this one's may not be real."]}, "run_times": {"this_property": ["r²SCAN single point with electric field gradients (12 atoms, 576 k-points, spin-polarised): 8.5 min on 16 vCPUs (Intel Xeon).", "r²SCAN single point with electric field gradients on a coarser k-mesh as a check (12 atoms, 288 k-points, spin-polarised): 2.8 min on 16 vCPUs (Intel Xeon).", "Together these used 3.0 vCPU-hours."]}}